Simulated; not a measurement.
{"formula": "FeAu2InO6", "space_group": "C2/c", "property": "band gap", "method": {"name": "HSE06, without phonons or spin–orbit coupling, but for the values that name the coupling", "program": "dft", "known_error": "In our tests on 44 magnetic insulators of 3d metals, HSE06 missed the measured gap, mostly an edge of absorption, by 0.7 eV on average, and was usually too wide."}, "notes": ["HSE06's band edges were sought on its k-mesh, at points where the ground state's bands lie at or near their edges, and where its own levels pointed to a narrower gap. So a place that symmetry doesn't fix is usually taken from those bands, and is only rough.", "That is with the moments along c, and is only an estimate, since a magnet's band edges may be other states in the two methods.", "Coordinates of k are in the reciprocal axes of the conventional cell.", "The remaining notes are on the crystal's structure and ground state.", "r²SCAN+U can choose the wrong magnetic order, or give one to a crystal that really has none."], "structure": {"cell": {"a": 12.034, "b": 7.229, "c": 5.815, "beta": 106.51}, "sites": [["Fe", "4e", 0, 0.1124, 0.25], ["Au", "8f", 0.2466, 0.3712, 0.2557], ["In", "4e", 0, 0.6308, 0.25], ["O", "8f", 0.0743, 0.3303, 0.131], ["O", "8f", 0.0858, 0.0784, 0.6153], ["O", "8f", 0.185, 0.3769, 0.7635]], "relaxed_in": "r²SCAN+U (U = 2.5 eV on Fe)", "starting_structure": "a calculated one from the Alexandria database"}, "values": {"band_gap_eV": 2.31, "gap_type": "direct", "valence_top_at": "near k = (0, 0, 0.44)", "conduction_bottom_at": "near k = (0, 0, 0.44)", "least_direct_gap_eV": 2.31, "band_gap_with_spin_orbit_eV": 2.28, "sizes_of_the_largest_moments_within_atomic_spheres_μB": {"Fe": 4.04}}, "ground_state": {"method": "r²SCAN+U", "program": "dft", "energy_above_hull_meV_per_atom": 70, "band_gap_eV": 1.19, "band_gap_with_spin_orbit_eV": 1.16, "magnetic_order": "antiferromagnetic"}, "notes_on_the_results": {"notes": ["The gap with spin–orbit coupling is HSE06's, less the 0.03 eV that the coupling takes from the gap in r²SCAN+U on this structure."]}, "run_times": {"this_property": ["HSE06 single point with band energies (20 atoms, 36 k-points, bands at 6 k-points, spin-polarised): 77 s on 16 vCPUs (AMD EPYC)."]}}